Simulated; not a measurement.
{"material": "amorphous SiO₂/largely crystalline HfO₂ with an oxide layer of 50% La and 50% Th", "family": "dipole layers between amorphous silica and largely crystalline hafnia", "design": {"dopant": "Th", "codopant": "La", "share": 50}, "added_cations_1e14_per_cm2": {"La": 3.63, "Th": 3.63}, "method": "Learned potentials made this structure. NEP89 quenched the two films, and PET-MAD relaxed them, and then, with every mass set to 25 u, melted the middle of the stack at 5000 K, held it at 3200 K for 4.5 ps, cooled it to 1400 K in 9 ps and then to 100 K, and relaxed it. r²SCAN at 500 eV (PAW, Γ point, dipole correction) then relaxed it for up to 12 steps, towards 0.12 eV/Å. Atoms tagged 0 stayed where the potentials put them, and those tagged 2 moved as one body. The undoped stacks' and crystalline oxides' values were calculated beforehand in the DFT code, with the same PAW files. A threshold shift is the vacuum step of a blank, which is the same stack with a layer of HfO₂, less this stack's.", "check_against_measurements": "This method missed its check: for six elements, differences between mean shifts were 0.32 V off, where 0.25 was allowed and predicting no change gives 0.44. That supports a large change's direction, and not its size. The other quantities are unchecked. No measured shift was compared for Th.", "limits": "There is no silicon channel, gate metal or fixed charge, and the layer was put at the interface by hand. The potentials have no explicit long-range electrostatics. PET-MAD's energies favour large dipoles more than r²SCAN's do, so it probably exaggerates differences between layers. The slab's free faces can set its gap. The melt's height is fixed by an assumed volume for each oxide, which the added thickness mostly repeats.", "note": "This is one small glass. Its step scatters from glass to glass by 0.6 to 1.2 V, depending on the layer, so only the mean of many is a prediction. A state's shares are as the DFT code divides it among the atoms, and another division would give other shares.", "zero_of_the_shifts": "The blank only adds HfO₂ to HfO₂, which should shift nothing, yet its vacuum step lies 0.26 ± 0.05 V from that of the stack with no layer, for an unknown cause. So the zero of these shifts is unsure by about that much, and those from the blank were mostly more negative than the measured ones.", "threshold_shift_of_all_cells_V": {"mean": -0.472, "standard_error": 0.069, "cells": 128, "mean_from_the_stack_with_no_layer": -0.207}, "r2SCAN": {"vacuum_step_hafnia_less_silica_eV": -0.11, "slab_gap_eV": 3.813, "highest_filled_state_shares": {"O": 0.95, "Si": 0.0, "Hf": 0.04, "Th": 0.01, "La": 0.0}, "lowest_empty_state_shares": {"O": 0.39, "Si": 0.03, "Hf": 0.2, "Th": 0.09, "La": 0.29}, "threshold_shift_V": -1.73, "largest_force_left_eV_per_angstrom": 0.092, "dopants": {"La": {"effective_coordination_number": 4.73, "oxygen_bond_angstrom": 2.385, "share_of_its_oxygens_on_Si": 0.67, "share_of_its_oxygens_on_Hf": 0.44}, "Th": {"effective_coordination_number": 6.24, "oxygen_bond_angstrom": 2.38, "share_of_its_oxygens_on_Si": 0.32, "share_of_its_oxygens_on_Hf": 0.72}}, "Si_O_Si_bridges": 41, "oxygens_on_one_Si": 14, "O_O_bonds": 0}, "structure_from_the_learned_potentials": {"cell_angstrom": [10.5, 10.5, 30.0], "elements": "O Si O Si O O Si Si O Si O Si O O O O Si O O O O Si Si O O O Si O O O O O Si O O O O Si O O O O Si O O Si Si Si O O O Si O O Si O O O O O O Si Si O O O O O Si Si Si Si O Hf O O Hf O O O Hf Hf O O O Hf O Hf O Hf O O Hf O O O O Hf O O O O O Hf Hf O O Hf Hf O O Hf Hf O Hf O O Hf O O O O O O O O Hf O Hf O Hf O O O O O O Hf O O O Hf Hf Hf O O O O O O O Th O Th La Th La O O O O La La Th O O", "tags": "0011100001111100010101111001100101010111011010111111001101100000000000111122222221121211112122221211111121212222222221211112222111221212111121111111111111111111111111", "positions_angstrom": [[10.264, 2.8, 5.541], [2.263, 7.018, 7.086], [3.384, 6.413, 11.044], [7.277, 10.366, 12.207], [4.72, 8.549, 16.193], [3.798, 2.827, 8.331], [10.419, 5.594, 7.581], [8.931, 3.667, 6.05], [3.517, 6.931, 6.083], [7.099, 6.107, 14.19], [6.146, 2.69, 9.881], [4.486, 2.544, 9.793], [7.594, 1.487, 11.943], [4.316, 0.959, 10.192], [2.628, 7.058, 8.666], [5.298, 7.05, 7.907], [6.586, 6.3, 8.499], [8.72, 9.62, 12.435], [7.691, 7.498, 8.564], [9.206, 6.561, 10.759], [1.378, 5.684, 6.903], [10.276, 10.058, 12.81], [4.986, 6.986, 15.827], [8.91, 2.434, 9.924], [0.452, 0.023, 11.355], [4.754, 1.205, 6.389], [3.985, 2.627, 6.726], [5.919, 7.185, 14.46], [2.052, 1.97, 15.516], [5.816, 10.239, 8.36], [1.142, 0.468, 6.172], [7.47, 6.275, 12.602], [9.658, 3.0, 8.612], [4.207, 8.795, 10.117], [2.437, 2.69, 6.178], [2.271, 9.607, 15.942], [10.167, 6.987, 8.358], [6.683, 5.312, 11.525], [5.263, 5.076, 12.246], [6.431, 10.188, 13.529], [7.506, 3.908, 5.264], [1.653, 8.381, 10.649], [5.187, 10.091, 9.886], [3.308, 9.922, 7.482], [3.532, 0.419, 13.876], [5.055, 7.336, 6.319], [0.574, 9.506, 10.069], [9.09, 7.476, 9.45], [6.384, 5.793, 10.027], [6.465, 9.909, 10.869], [9.56, 8.974, 9.85], [3.703, 4.949, 11.763], [1.452, 8.335, 6.578], [1.031, 9.946, 8.578], [3.02, 7.668, 10.085], [3.632, 6.304, 15.318], [5.306, 8.948, 6.096], [3.762, 3.633, 10.763], [0.985, 6.051, 16.162], [5.923, 6.235, 5.454], [10.247, 4.506, 8.764], [1.723, 9.815, 7.156], [6.281, 4.722, 6.025], [6.855, 5.044, 7.514], [4.933, 3.802, 6.097], [8.547, 2.899, 7.433], [9.44, 5.187, 6.36], [0.447, 2.175, 8.026], [0.943, 2.064, 6.457], [4.836, 10.209, 7.054], [3.568, 1.507, 15.072], [7.521, 2.594, 10.744], [9.206, 0.443, 18.914], [1.105, 7.081, 17.839], [0.517, 6.475, 24.673], [0.511, 8.917, 24.734], [9.266, 2.529, 24.312], [2.262, 6.524, 22.714], [4.012, 6.474, 24.671], [2.263, 1.277, 22.73], [2.262, 7.77, 24.303], [3.675, 9.775, 17.736], [8.008, 7.975, 20.032], [9.263, 9.249, 22.921], [4.322, 2.367, 19.97], [5.765, 2.529, 24.312], [3.983, 0.117, 21.125], [5.699, 0.949, 20.373], [4.46, 0.902, 16.334], [2.248, 6.824, 20.68], [5.76, 6.528, 22.713], [6.574, 2.159, 18.447], [0.516, 5.111, 23.196], [2.263, 3.995, 22.915], [7.514, 8.917, 24.736], [0.514, 3.673, 24.73], [5.568, 4.914, 19.183], [9.263, 7.773, 24.304], [7.541, 0.036, 21.049], [3.937, 7.906, 20.683], [7.691, 5.404, 20.918], [3.805, 5.317, 21.031], [9.114, 2.934, 19.325], [8.84, 9.006, 18.428], [4.013, 10.363, 23.212], [7.248, 2.046, 15.808], [9.266, 6.525, 22.717], [9.477, 6.577, 20.567], [7.515, 10.365, 23.214], [5.765, 3.999, 22.917], [7.515, 1.231, 24.689], [2.264, 2.526, 24.312], [0.514, 10.363, 23.213], [9.267, 3.995, 22.913], [7.517, 5.111, 23.194], [0.517, 1.23, 24.689], [4.012, 8.915, 24.732], [9.06, 1.377, 20.699], [4.015, 1.229, 24.688], [3.523, 3.976, 17.309], [7.79, 4.276, 17.501], [5.941, 6.07, 16.772], [0.523, 7.8, 19.994], [5.765, 9.253, 22.925], [7.517, 3.674, 24.727], [5.764, 1.281, 22.73], [5.763, 7.771, 24.303], [9.468, 6.417, 18.383], [8.096, 6.195, 16.914], [8.636, 10.497, 16.698], [4.013, 5.111, 23.195], [2.263, 9.25, 22.921], [7.205, 2.489, 20.991], [9.264, 1.276, 22.731], [0.462, 0.479, 21.056], [7.512, 6.476, 24.667], [1.835, 2.986, 19.946], [3.392, 4.068, 19.374], [0.526, 5.463, 21.155], [9.96, 2.454, 16.308], [4.013, 3.672, 24.728], [8.464, 1.957, 17.556], [2.297, 1.181, 20.457], [7.26, 3.845, 19.625], [2.097, 5.704, 19.009], [4.218, 2.986, 14.766], [2.657, 4.835, 12.96], [2.206, 0.432, 18.492], [2.79, 8.069, 18.188], [0.011, 8.765, 17.394], [10.238, 0.686, 13.975], [2.161, 4.437, 15.204], [5.341, 10.088, 18.812], [5.742, 6.947, 20.381], [10.057, 6.5, 12.859], [5.623, 3.539, 16.566], [6.57, 10.113, 15.769], [8.484, 6.616, 14.939], [7.634, 3.99, 11.577], [10.434, 4.502, 13.862], [7.53, 8.109, 17.243], [2.989, 8.818, 14.06], [8.929, 2.836, 14.218], [0.572, 0.383, 16.403], [0.582, 8.73, 13.361], [6.94, 4.585, 14.678]]}, "structure_after_r2SCAN": {"cell_angstrom": [10.5, 10.5, 30.0], "elements": "O Si O Si O O Si Si O Si O Si O O O O Si O O O O Si Si O O O Si O O O O O Si O O O O Si O O O O Si O O Si Si Si O O O Si O O Si O O O O O O Si Si O O O O O Si Si Si Si O Hf O O Hf O O O Hf Hf O O O Hf O Hf O Hf O O Hf O O O O Hf O O O O O Hf Hf O O Hf Hf O O Hf Hf O Hf O O Hf O O O O O O O O Hf O Hf O Hf O O O O O O Hf O O O Hf Hf Hf O O O O O O O Th O Th La Th La O O O O La La Th O O", "tags": "0011100001111100010101111001100101010111011010111111001101100000000000111122222221121211112122221211111121212222222221211112222111221212111121111111111111111111111111", "positions_angstrom": [[10.264, 2.8, 5.541], [2.263, 7.018, 7.086], [3.368, 6.436, 11.006], [7.164, 10.447, 12.18], [4.308, 8.862, 15.98], [3.798, 2.827, 8.331], [10.419, 5.594, 7.581], [8.931, 3.667, 6.05], [3.517, 6.931, 6.083], [6.716, 6.441, 14.014], [6.073, 2.743, 9.876], [4.419, 2.559, 9.812], [7.494, 1.561, 11.904], [4.26, 0.967, 10.172], [2.628, 7.058, 8.666], [5.298, 7.05, 7.907], [6.586, 6.3, 8.499], [8.602, 9.691, 12.318], [7.691, 7.498, 8.564], [9.134, 6.563, 10.752], [1.378, 5.684, 6.903], [10.099, 10.267, 12.702], [4.537, 7.303, 15.583], [8.852, 2.512, 9.922], [0.366, 0.144, 11.264], [4.754, 1.205, 6.389], [3.985, 2.627, 6.726], [5.449, 7.433, 14.184], [1.699, 2.281, 15.191], [5.816, 10.239, 8.36], [1.142, 0.468, 6.172], [7.176, 6.488, 12.444], [9.658, 3.0, 8.612], [4.173, 8.814, 10.084], [2.437, 2.69, 6.178], [1.944, 10.031, 15.702], [10.167, 6.987, 8.358], [6.508, 5.343, 11.496], [5.109, 5.018, 12.215], [6.325, 10.312, 13.498], [7.506, 3.908, 5.264], [1.65, 8.451, 10.666], [5.138, 10.11, 9.867], [3.308, 9.922, 7.482], [3.389, 0.755, 13.661], [5.055, 7.336, 6.319], [0.549, 9.544, 10.065], [9.083, 7.473, 9.453], [6.272, 5.751, 9.975], [6.393, 9.935, 10.853], [9.558, 8.969, 9.838], [3.544, 4.955, 11.725], [1.452, 8.335, 6.578], [1.031, 9.946, 8.578], [2.99, 7.692, 10.084], [3.172, 6.649, 15.074], [5.306, 8.948, 6.096], [3.622, 3.623, 10.737], [0.512, 6.439, 15.842], [5.923, 6.235, 5.454], [10.247, 4.506, 8.764], [1.723, 9.815, 7.156], [6.281, 4.722, 6.025], [6.855, 5.044, 7.514], [4.933, 3.802, 6.097], [8.547, 2.899, 7.433], [9.44, 5.187, 6.36], [0.447, 2.175, 8.026], [0.943, 2.064, 6.457], [4.836, 10.209, 7.054], [3.245, 1.831, 14.85], [7.45, 2.674, 10.725], [8.74, 0.836, 18.74], [0.606, 7.423, 17.531], [-0.053, 6.973, 24.447], [-0.058, 9.415, 24.509], [8.696, 3.027, 24.086], [1.693, 7.022, 22.488], [3.442, 6.972, 24.446], [1.694, 1.775, 22.504], [1.693, 8.268, 24.078], [3.19, 10.121, 17.525], [7.478, 8.415, 19.797], [8.693, 9.747, 22.696], [3.798, 2.792, 19.657], [5.196, 3.027, 24.086], [3.439, 0.589, 20.894], [5.166, 1.381, 20.122], [4.038, 1.277, 16.196], [1.686, 7.277, 20.437], [5.19, 7.026, 22.488], [6.118, 2.539, 18.237], [-0.054, 5.61, 22.97], [1.694, 4.493, 22.689], [6.945, 9.415, 24.511], [-0.056, 4.172, 24.505], [5.049, 5.32, 18.961], [8.694, 8.271, 24.079], [6.979, 0.48, 20.832], [3.367, 8.364, 20.429], [7.139, 5.871, 20.69], [3.245, 5.782, 20.786], [8.616, 3.355, 19.173], [8.442, 9.396, 18.221], [3.444, 10.862, 22.987], [6.863, 2.437, 15.647], [8.697, 7.023, 22.492], [8.934, 7.05, 20.362], [6.945, 10.863, 22.989], [5.196, 4.498, 22.691], [6.945, 1.73, 24.464], [1.694, 3.025, 24.087], [-0.056, 10.862, 22.987], [8.698, 4.493, 22.687], [6.947, 5.609, 22.968], [-0.053, 1.728, 24.463], [3.442, 9.413, 24.507], [8.519, 1.793, 20.496], [3.445, 1.727, 24.462], [3.02, 4.358, 17.072], [7.339, 4.678, 17.358], [5.478, 6.431, 16.567], [-0.041, 8.283, 19.775], [5.195, 9.751, 22.699], [6.948, 4.172, 24.501], [5.195, 1.779, 22.504], [5.193, 8.269, 24.078], [9.0, 6.861, 18.152], [7.607, 6.589, 16.731], [8.244, 10.896, 16.526], [3.444, 5.609, 22.97], [1.693, 9.748, 22.696], [6.644, 2.925, 20.781], [8.695, 1.774, 22.506], [-0.073, 0.926, 20.841], [6.942, 6.975, 24.442], [1.301, 3.416, 19.704], [2.855, 4.504, 19.144], [-0.023, 5.935, 20.93], [9.597, 2.808, 16.173], [3.443, 4.17, 24.503], [8.06, 2.37, 17.396], [1.756, 1.612, 20.215], [6.756, 4.282, 19.442], [1.536, 6.11, 18.772], [3.916, 3.311, 14.603], [2.396, 4.899, 12.818], [1.725, 0.797, 18.26], [2.287, 8.42, 17.909], [-0.406, 9.157, 17.138], [9.95, 0.952, 13.784], [1.74, 4.703, 15.031], [4.866, 10.438, 18.598], [5.186, 7.397, 20.133], [9.753, 6.804, 12.945], [5.189, 3.876, 16.424], [6.135, 10.499, 15.724], [8.04, 7.066, 14.78], [7.524, 4.06, 11.598], [10.09, 4.737, 13.775], [7.085, 8.51, 17.052], [2.744, 9.148, 13.837], [8.516, 3.108, 14.056], [0.198, 0.747, 16.201], [0.4, 8.973, 13.3], [6.651, 4.945, 14.59]]}, "run_times": ["melt and quench of 2 cells with the learned potential PET-MAD, 64 runs (166 atoms): 2,621 to 6,286 s each on 4 vCPUs (AMD EPYC, Intel Xeon).", "r²SCAN relaxation, 128 runs (166 atoms): 142 to 2,035 s each on 16 vCPUs (AMD EPYC, Intel Xeon).", "HSE06 single point, 4 runs (166 atoms): 445 to 639 s each on 16 vCPUs (AMD EPYC)."]}